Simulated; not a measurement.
{"formula": "CoC2O4·4H2O", "space_group": "P-1", "property": "effective masses", "method": {"name": "r²SCAN+U+rVV10 without spin–orbit coupling or phonons, as the bare bands' conductivity masses, averaged over each edge's carriers at 300 K", "program": "The DFT code and BoltzTraP2 26.3.1"}, "notes": ["A carrier's mass is the harmonic mean over directions.", "The distance to the next band is the least at one k-point, among the states within 0.1 eV of the edge.", "The moments are held in their order, which a real crystal may have lost at 300 K. Another order, even of nearly the same energy, can halve or double a heavy mass.", "Values are capped at 50 mₑ. A heavier mass is only rough, and the interpolation's noise can make it far too light.", "These masses can depend strongly on the U, and with the same U two codes differed by a quarter in one of our tests. Real carriers in such a crystal may hop as small polarons, which are left out.", "The remaining notes are on the crystal's structure and ground state.", "In our tests on oxides, the gap in r²SCAN with a U missed measured ones by 0.5 eV on average, and was about as often too wide as too narrow.", "r²SCAN+U+rVV10 can choose the wrong magnetic order, or give one to a crystal that really has none."], "caution": "Some of these results are doubtful; see the notes after them.", "structure": {"cell": {"a": 5.989, "b": 8.63, "c": 10.998, "alpha": 68.26, "beta": 80.62, "gamma": 72.47}, "sites": [["Co", "1a", 0, 0, 0], ["Co", "2i", 0.0158, 0.3549, 0.3162], ["H", "2i", 0.2329, 0.5589, 0.1293], ["H", "2i", 0.3153, 0.8207, 0.601], ["H", "2i", 0.3035, 0.7785, 0.2826], ["H", "2i", 0.3135, 0.4023, 0.933], ["H", "2i", 0.3108, 0.0516, 0.8001], ["H", "2i", 0.3072, 0.0952, 0.5898], ["H", "2i", 0.3326, 0.5242, 0.2622], ["H", "2i", 0.3159, 0.7238, 0.4996], ["H", "2i", 0.3448, 0.1427, 0.9002], ["H", "2i", 0.4627, 0.3552, 0.6591], ["H", "2i", 0.4701, 0.7457, -0.0019], ["H", "2i", 0.4695, 0.0432, 0.3402], ["C", "2i", 0.061, 0.735, 0.8927], ["C", "2i", 0.0913, 0.4185, 0.5385], ["C", "2i", 0.1058, 0.1025, 0.1964], ["O", "2i", 0.1158, 0.6027, 0.8611], ["O", "2i", 0.1309, 0.7475, 0.9898], ["O", "2i", 0.1512, 0.4152, 0.6435], ["O", "2i", 0.1579, 0.9679, 0.1675], ["O", "2i", 0.1667, 0.3005, 0.4896], ["O", "2i", 0.1752, 0.1169, 0.2926], ["O", "2i", 0.2761, 0.7247, 0.5894], ["O", "2i", 0.2845, 0.4675, 0.2122], ["O", "2i", 0.2917, 0.0503, 0.8902], ["O", "2i", 0.3612, 0.9799, 0.6553], ["O", "2i", 0.3665, 0.6675, 0.3513], ["O", "2i", 0.3814, 0.2774, 0.9663]], "relaxed_in": "r²SCAN+U+rVV10 (U = 2.3 eV on Co)", "starting_structure": "a calculated one from the Materials Project"}, "values": {"electron_mass_mₑ": 5.1, "electron_masses_by_direction_mₑ": {"at 17° from c": 3.1, "at 17° from the normal to the ac plane": 4.2, "at 15° from a": 29}, "electron_density_of_states_mass_mₑ": 5.6, "effective_density_of_conduction_states_at_300_K_per_cm3": 3.3e+20, "distance_to_the_next_conduction_band_of_its_spin_eV": 0.0, "hole_mass_mₑ": "over 50", "hole_masses_by_direction_mₑ": {"at 5° from [011]": "over 50", "at 6° from the normal to the bc plane": "over 50", "at 15° from [01−1]": "over 50"}, "hole_density_of_states_mass_mₑ": 23, "effective_density_of_valence_states_at_300_K_per_cm3": 2.8e+21, "distance_to_the_next_valence_band_of_its_spin_eV": 0.0}, "ground_state": {"method": "r²SCAN+U+rVV10", "program": "dft", "energy_above_hull_meV_per_atom": 29, "magnetic_order": "antiferromagnetic"}, "notes_on_the_results": {"notes": ["Holes: 59 mₑ at 5° from [011], 180 at 6° from the normal to the bc plane and 490 at 15° from [01−1], with a harmonic mean of 120. Their density-of-states mass, with all bands and valleys, is 22.9 mₑ. At the edge's own wavevector, the next band of its spin lies 0.03 eV lower. Among the states within 0.1 eV of the edge, that vertical distance falls to zero.", "The magnetic cell is twice as large as the crystal's primitive cell. That folds the bands, so the next band can be the same one, brought from another wavevector."], "on_the_method": {"known_error": "We have no test on magnets or on bands as narrow as its electrons' and holes', whose masses depend strongly on the functional and the U, and whose real carriers often hop as small polarons."}}, "run_times": {"this_property": ["r²SCAN+U+rVV10 single point with band energies, 10 runs (114 atoms, 48 k-points, spin-polarised): from 54 s (bands at 1 k-point) to 6.3 min (bands at 160 k-points) on 16 vCPUs (AMD EPYC), summing to 42 min.", "BoltzTraP2, band interpolation and Boltzmann transport (114 atoms, 36 bands, 513 irreducible k-points): 8 s on 4 vCPUs (AMD EPYC).", "Together these used 11 vCPU-hours."]}}